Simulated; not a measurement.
{"formula": "Pd14CuSn", "space_group": "Amm2", "property": "Bader charges", "method": {"name": "r²SCAN, with Bader's analysis of the density", "program": "our DFT code", "known_error": "In our tests on over 100 crystals, our DFT code's and VASP's mean charges of an element differed by 0.01 e in the median, and by about 0.3 e at most, in perchlorates, where our DFT code's match a calculation with all the electrons."}, "notes": ["Sites are numbered by element in the order of the structure's list, and are given only where an element's atoms differ by 0.05 e or more.", "A Bader charge is not an oxidation state: in a salt it's usually smaller, and in an alloy it also counts how the atoms share the space.", "Our own script averages the atoms' charges, and gives any maximum of the density on a bond between two like atoms of a non-metal or metalloid to those atoms.", "Electrons between the atoms, as in an electride, count as an atom's unless the density has a maximum there.", "The values leave out spin–orbit coupling."], "caution": "The crystal's structure or ground state is in some doubt; see the notes after the results.", "structure": {"cell": {"a": 9.058, "b": 5.582, "c": 9.516}, "sites": [["Pd", "2a", 0, 0, 0.0005], ["Pd", "2a", 0, 0, 0.5], ["Pd", "4c", 0.2481, 0, 0.6698], ["Pd", "4c", 0.251, 0, 0.171], ["Pd", "4d", 0, 0.249, 0.2509], ["Pd", "4e", 0.5, 0.2501, 0.5942], ["Pd", "8f", 0.2552, 0.2477, 0.4192], ["Cu", "2b", 0.5, 0, 0.3411], ["Sn", "2b", 0.5, 0, 0.8419]], "relaxed_in": "r²SCAN", "starting_structure": "a calculated one from the Alexandria database"}, "values": {"mean_charges_e": {"Pd": -0.08, "Cu": 0.24, "Sn": 0.89}, "charges_of_unlike_sites_e": {"Pd1": -0.01, "Pd2": -0.03, "Pd3": -0.07, "Pd4": -0.04, "Pd5": -0.02, "Pd6": -0.19, "Pd7": -0.11}, "mean_basin_volumes_Å3": {"Pd": 15.3, "Cu": 11.6, "Sn": 14.8}}, "ground_state": {"method": "r²SCAN", "program": "our DFT code", "energy_above_hull_meV_per_atom": 32, "magnetic_order": "ferromagnetic", "kind_of_order_is_decided_in_this_method": false}, "notes_on_the_results": {"notes": ["The remaining notes are on the crystal's structure and ground state.", "The magnetic order is undecided, since the lowest states are too close to rank with confidence. DFT often gives a metal weak moments that the real one lacks, so this one's may not be real."]}, "run_times": {"this_property": ["Our DFT code, r²SCAN single point with Bader charges (16 atoms, 960 k-points, spin-polarised): 5.0 min on 16 vCPUs (Intel Xeon)."]}}